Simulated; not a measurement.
{"compound": "Al(C7H19Si2)2(C5H11Si)", "formula": "C19H49AlSi5", "g_per_mol": 445.0, "ligands_with_charges_guessed_from_their_bond_lengths": {"C7H19Si2": "C[Si](C)(C)[CH-][Si](C)(C)C, bound by 1 C", "C5H11Si": "[CH-]=C[Si](C)(C)C, bound by 1 C"}, "crystal": "The start is a measured structure (at 153 K, Uhl et al., 2008, doi:10.1021/om800190f; COD 4071495). As it's used here, it's in P-1 and is made of molecules, with 2 C19H49AlSi5 in a primitive cell.", "method": "Plane-wave PAW DFT in VASP 6.6.1, at 520 eV, without spin–orbit coupling. rev-vdW-DF2 relaxed the crystal, with its cell and in its starting symmetry unless a mode at Γ proved clearly unstable, and the free molecule. r²SCAN-D4, r²SCAN+rVV10 and, in all but the dearest crystals, PBE0-D4 are single points on those structures. The compound is taken to stay this crystal and to evaporate whole: melting, other crystal forms, the loss of a ligand and decomposition weren't calculated, so a value doesn't show that it can be sublimed. Each molecule is in a cube that keeps it over 9 Å from its images, with a dipole correction. The crystal's k-mesh is 2×2×2 for its energies, in a primitive cell of 10.4×12.1×12.4 Å, and repeats over at least 10.5 Å for its relaxation. PBE0's exact exchange is cut off at 7 Å in both phases. No larger or smaller molecule was tried in the vapour. Its vibrations weren't calculated, so it has no vapour pressure, and the crystal's stability is untested.", "known_errors": ["In a check against measurements, rev-vdW-DF2 met our marks for enthalpies and temperatures, but missed our mark for changes between like compounds. They're mostly halides, carbonyls, cyclopentadienyls and β-diketonates, with no amide or alkoxide. Some vibrations, single points and gases' shapes were redone after its first scores.", "On 69 measured crystals the enthalpy's mean error was 13% in rev-vdW-DF2, 13% in r²SCAN-D4, 19% in r²SCAN+rVV10 and 11% in PBE0-D4, with biases of +8%, +3%, +17% and +3%. Part of that is the measurements', as two of one compound differ by 13% on average, in the 39 that have several. In rev-vdW-DF2 the change between 92 like pairs was off by 14 kJ/mol (81% of its mean size), with the right sign in 40 of the 53 changes of 10 kJ/mol or more.", "On 29, the kelvins at which a measured pressure is reached were off by 8%, 12%, 8% and 12%, in that order of methods, and the pressures by a mean 1.0, 1.6, 1.0 and 1.7 powers of ten. For the 16 metal-organics, hypothetical packings included, log10 of the calculated pressure over the measured one averaged +1.2, +1.9, +0.1 and +2.4, and 9 M(acac)3's entropies of sublimation were 12 to 20% too high, which r²SCAN+rVV10's high enthalpies offset.", "Hypothetical packings were off by 24% in 25 enthalpies and 15% in 6 temperatures, in rev-vdW-DF2. The worst temperature, ZrBr4's, was off by -44%.", "A second DFT program, our DFT code, repeated 44 early crystals' static energies on the same structures. It differed by a mean 1.5% in r²SCAN+rVV10, but was always lower in rev-vdW-DF2: by 4 to 7% for compounds with carbon, and by up to 18% for halides.", "In small crystals, 680 eV (six tested) or finer grids (five) moved the static energies by 0.6% at most. Another 3 Å on the least vacuum and the mesh's least repeat (eleven) moved them by up to 0.3%, or 2% in SbI3. A larger cell for the vibrations moved six crystals' entropies by up to 1.6%, and their lowest optical modes by up to 7%, but in 39 whose first cell had forces of over 0.04 eV/Å it moved the entropy by up to 6%, and in 17 of those a low mode by 10 to 58%. ", "For a random 30 early molecules of over 35 atoms, a longer search of the gas's shapes, from another seed, gained at most 0.6 kJ/mol (0.3% of the static energy). "], "spin": {"net_unpaired_electrons": "0", "about": "No other spin of the crystal's own molecule was calculated."}, "sublimation": [{"change": "Al(C7H19Si2)2(C5H11Si), crystal → Al(C7H19Si2)2(C5H11Si), gas", "static_energy_kJ_per_mol": {"rev-vdW-DF2": 137.3, "r²SCAN-D4": 117.3, "r²SCAN+rVV10": 132.8, "PBE0-D4": 116.6, "range": "20.7 kJ/mol, 16% of their mean size"}, "enthalpy_at_298_K_kJ_per_mol_guessed_as_2RT_less": {"rev-vdW-DF2": 132.4, "r²SCAN-D4": 112.4, "r²SCAN+rVV10": 127.9, "PBE0-D4": 111.7, "range": "20.7 kJ/mol, 17% of their mean size"}}], "parts_of_the_first_static_energy_kJ_per_mol": {"parting_the_rigid_molecules_in_rev-vdW-DF2": 144.4, "their_relaxing_in_the_gas_in_rev-vdW-DF2": -7.1, "the_D4_term_of_r²SCAN-D4": 92.0, "the_D4_term_of_PBE0-D4": 144.9}, "in_rev-vdW-DF2": {"mean_bonds_Å": {"measured": {"Al–C": 1.948}, "relaxed_crystal": {"Al–C": 1.962}, "gas": {"Al–C": 1.963}}, "crystal": {"density_g_per_cm3": 1.011, "short_contacts_between_molecules_Å": {"C···H": 2.82, "H···H": 2.27, "Si···H": 3.45}, "space_group": "P-1", "hall_symbol": "-P 1", "cell_Å_and_degrees": [10.372, 12.109, 12.382, 97.509, 95.83, 106.63], "fractional_sites": "Si 0.0940 0.2493 0.0434; Si 0.1695 0.2860 0.5324; Si 0.3586 0.5060 0.7146; Si 0.6326 0.2067 0.7616; Si 0.3627 0.9823 0.7086; Al 0.3419 0.2409 0.7395; C 0.2657 0.2279 0.8779; C 0.1575 0.2598 0.9069; C 0.0819 0.3978 0.0993; C 0.2151 0.2056 0.1403; C 0.9207 0.1384 0.0277; C 0.1981 0.1569 0.4458; C 0.1405 0.3893 0.4372; C 0.0109 0.2340 0.5971; C 0.4603 0.6072 0.6291; C 0.4655 0.5303 0.8538; C 0.2005 0.5465 0.7408; C 0.7383 0.1036 0.7440; C 0.7092 0.3361 0.6934; C 0.6421 0.2632 0.9130; C 0.3980 0.8832 0.5925; C 0.4143 0.9428 0.8455; C 0.1713 0.9510 0.6914; C 0.3222 0.3518 0.6416; C 0.4502 0.1381 0.6968; H 0.3156 0.1887 0.9393; H 0.1047 0.2991 0.8477; H 0.0540 0.4011 0.1830; H 0.0037 0.4199 0.0464; H 0.1794 0.4664 0.1028; H 0.3151 0.2728 0.1612; H 0.2312 0.1228 0.1054; H 0.1732 0.1923 0.2176; H 0.8856 0.1346 0.1086; H 0.9233 0.0504 0.9941; H 0.8445 0.1598 0.9729; H 0.2917 0.1853 0.4084; H 0.1131 0.1138 0.3787; H 0.2099 0.0901 0.4953; H 0.1232 0.4679 0.4811; H 0.0499 0.3445 0.3751; H 0.2273 0.4189 0.3923; H 0.0143 0.1626 0.6434; H 0.9960 0.3052 0.6549; H 0.9195 0.2007 0.5342; H 0.5514 0.5816 0.6128; H 0.4951 0.6987 0.6716; H 0.4013 0.6036 0.5487; H 0.5631 0.5119 0.8474; H 0.4113 0.4745 0.9088; H 0.4898 0.6219 0.8949; H 0.2291 0.6373 0.7850; H 0.1420 0.4902 0.7935; H 0.1318 0.5402 0.6648; H 0.7346 0.0706 0.6560; H 0.7038 0.0272 0.7850; H 0.8460 0.1485 0.7778; H 0.7039 0.3087 0.6041; H 0.8170 0.3793 0.7278; H 0.6558 0.4027 0.7045; H 0.7482 0.3082 0.9516; H 0.5995 0.1926 0.9592; H 0.5855 0.3274 0.9254; H 0.3377 0.7913 0.5893; H 0.5063 0.8877 0.5997; H 0.3707 0.9090 0.5131; H 0.3903 0.9976 0.9143; H 0.5236 0.9520 0.8613; H 0.3577 0.8511 0.8480; H 0.1210 0.8572 0.6912; H 0.1319 0.9711 0.6125; H 0.1381 0.0012 0.7582; H 0.4095 0.3541 0.5955; H 0.4518 0.1392 0.6073"}, "gas": {"Al(C7H19Si2)2(C5H11Si)": {"search": "The learned potential OrbMol-v2 relaxed 40 shaken starts, with any groups turned, and no other isomer tried. DFT relaxed the shape that it has in the crystal's start, and the potential's lowest. They ended within 0.3 kJ/mol.", "ligand_atoms_at_bonding_distance": "Al has 3 C", "dipole_D": 0.07, "structure_Å": "Si -2.581 1.290 3.235; Si 0.334 2.206 -2.331; Si 2.265 2.227 0.261; Si 1.677 -3.021 -0.339; Si -1.386 -2.752 -1.300; Al 0.253 -0.232 -0.272; C -0.847 -0.038 1.342; C -1.470 1.098 1.734; C -1.805 2.556 4.395; C -2.766 -0.366 4.106; C -4.263 1.920 2.663; C 0.015 1.060 -3.798; C 1.273 3.702 -2.996; C -1.331 2.804 -1.671; C 3.876 2.854 -0.496; C 2.735 1.125 1.725; C 1.301 3.694 0.952; C 1.661 -4.835 -0.859; C 3.355 -2.310 -0.841; C 1.540 -2.944 1.545; C -1.435 -3.984 -2.727; C -1.926 -3.621 0.285; C -2.676 -1.417 -1.672; C 1.296 1.251 -1.026; C 0.327 -1.990 -1.143; H -1.026 -0.927 1.971; H -1.323 2.003 1.120; H -2.446 2.740 5.272; H -1.652 3.520 3.885; H -0.824 2.211 4.759; H -1.794 -0.756 4.447; H -3.220 -1.122 3.445; H -3.414 -0.266 4.992; H -4.934 2.098 3.519; H -4.752 1.194 1.994; H -4.163 2.869 2.113; H 0.963 0.705 -4.234; H -0.542 1.583 -4.593; H -0.571 0.171 -3.513; H 1.465 4.461 -2.221; H 0.692 4.186 -3.799; H 2.245 3.405 -3.422; H -1.973 1.970 -1.342; H -1.213 3.491 -0.819; H -1.877 3.345 -2.461; H 4.473 2.017 -0.894; H 4.489 3.370 0.261; H 3.697 3.559 -1.322; H 3.314 0.242 1.406; H 1.844 0.771 2.271; H 3.361 1.682 2.442; H 1.935 4.248 1.664; H 0.401 3.369 1.497; H 0.988 4.402 0.168; H 1.756 -4.937 -1.952; H 0.737 -5.351 -0.553; H 2.508 -5.369 -0.397; H 3.489 -2.351 -1.935; H 4.180 -2.880 -0.382; H 3.469 -1.257 -0.534; H 2.332 -3.555 2.009; H 0.571 -3.326 1.901; H 1.655 -1.918 1.933; H -2.453 -4.385 -2.863; H -0.757 -4.835 -2.560; H -1.139 -3.501 -3.673; H -1.951 -2.928 1.141; H -1.265 -4.461 0.551; H -2.942 -4.028 0.159; H -3.675 -1.868 -1.793; H -2.448 -0.875 -2.605; H -2.750 -0.677 -0.857; H 2.067 0.705 -1.616; H 0.681 -1.790 -2.178"}}}, "run_times": ["r²SCAN single point on a molecule, to choose its spin, in VASP (74 atoms): 54 s on 32 vCPUs (AMD EPYC).", "rev-vdW-DF2 relaxation of a crystal and its cell in VASP (148 atoms): 499 s on 16 vCPUs (AMD EPYC).", "single points on a crystal, up to r²SCAN+rVV10, in VASP (148 atoms): 1,224 s on 16 vCPUs (AMD EPYC).", "single points on a crystal, up to PBE0, in VASP (148 atoms): 4,463 s on 32 vCPUs (AMD EPYC).", "rev-vdW-DF2 single point on a molecule in its crystal's shape, in VASP (74 atoms): 105 s on 32 vCPUs (AMD EPYC).", "a search of a molecule's shapes, with the learned potential OrbMol-v2 (74 atoms): 328 s on 8 vCPUs (AMD EPYC).", "rev-vdW-DF2 relaxation of a molecule in VASP, 2 runs (74 atoms): 970 to 1,036 s each on 32 vCPUs (AMD EPYC, Intel Xeon).", "single points on a molecule, up to r²SCAN+rVV10, in VASP (74 atoms): 558 s on 32 vCPUs (AMD EPYC).", "single points on a molecule, up to PBE0, in VASP (74 atoms): 819 s on 32 vCPUs (AMD EPYC)."]}